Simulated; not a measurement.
{"formula": "PbS", "space_group": "Fm-3m", "property": "relaxed structure and ground state", "method": {"name": "optB88-vdW", "program": "VASP 6.6.1", "in_general": "The crystal is relaxed with density functional theory in VASP, a plane-wave PAW code, using optB88-vdW, a nonlocal van der Waals functional, with spin. DFT starts from a learned potential's guess (PET-MAD or PET-OMat) where that lies near the starting structure, and from the starting structure too where the guess goes far. A few collinear magnetic orders are tried wherever a moment survives, and the relaxation keeps the starting symmetry unless such an order lowers it. All this is at 0 K, for perfectly ordered crystals, without zero-point energy, spin–orbit coupling or a Hubbard U. VASP gives the energies, forces and stresses, and our own optimiser moves the atoms and the cell, with the stress corrected for the finite cutoff.", "caveats": ["Spin–orbit coupling, which is left out, may narrow or close this gap. In our tests on 186 insulators with lead, pooled over methods from PBE and r²SCAN to hybrids and G₀W₀, it took 0.3 eV off the gap in the median, and up to 1.4."]}, "values": {"volume_Å3_per_atom": 26.91, "density_g_per_cm3": 7.38, "formation_energy_eV_per_atom": -0.639, "band_gap_eV": 0.51, "least_direct_gap_eV": 0.51, "magnetic_order": "none"}, "structure": {"cell": {"a": 5.994}, "sites": [["Pb", "4a", 0, 0, 0], ["S", "4b", 0.5, 0.5, 0.5]], "relaxed_in": "optB88-vdW", "starting_structure": "a measured one from the Crystallography Open Database", "before_relaxation": {"space_group": "Fm-3m", "cell": {"a": 5.93}, "sites": [["Pb", "4a", 0, 0, 0], ["S", "4b", 0.5, 0.5, 0.5]]}}, "measured": ["Measured at 250 K: a = 5.930 Å (Noda et al., Acta Crystallographica C, 1987; COD 9013402). The relaxed volume is 3.3% larger."], "notes_on_the_results": {"notes": ["Relaxed PbS: space group Fm-3m, 2 atoms in the primitive cell, 26.91 Å³ per atom, 7.38 g/cm³", "Neighbours: Pb has 6 S at 3.00 Å [PbS₆ octahedron]. S has 6 Pb at 3.00 Å.", "Formation energy: −0.639 eV per atom, from fcc Pb (space group Fm-3m) and orthorhombic S₈ (space group Fddd).", "Magnetism: no moments survive from a start with parallel spins.", "Band gap (optB88-vdW): 0.51 eV, direct, at L. Spin–orbit coupling, which is left out, may narrow or close this gap. In our tests on 186 insulators with lead, pooled over methods from PBE and r²SCAN to hybrids and G₀W₀, it took 0.3 eV off the gap in the median, and up to 1.4."]}, "run_times": {"this_calculation": ["VASP, optB88-vdW single point (2 atoms, 5×5×5 k-mesh, spin-polarised, light settings): 13 s on 16 vCPUs (Intel Xeon).", "The learned potential PET-OMat, finite-difference Hessian to precondition DFT's relaxation, 2 runs (2 atoms): 8 s each on 4 vCPUs.", "VASP, optB88-vdW relaxation, 2 runs (2 atoms, 3 steps): 28 s (5×5×5 k-mesh) and 34 s (7×7×7 k-mesh) on 16 vCPUs.", "VASP, optB88-vdW single point with band energies (2 atoms, 6×6×6 k-mesh, bands at 49 k-points): 20 s on 16 vCPUs (AMD EPYC).", "Together these used 26 vCPU-minutes."]}}